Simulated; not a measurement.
{"formula": "Cs3OsF7", "space_group": "P4/mbm", "property": "Mössbauer parameters", "of": {"nucleus": "189Os"}, "method": {"name": "r²SCAN", "program": "dft", "known_error": "These runs use the DFT code's usual PAW data, as the ground state did."}, "notes": ["The parameters are for atoms at rest. Velocities are for the γ ray of 36.2 keV. The coupling is eQVzz, for the ground level's tabulated quadrupole moment Q of +860 mb (Stone, IAEA, INDC(NDS)-0833, 2021).", "The hyperfine field rests on the calculated magnetic order, leaves out its orbital and dipolar parts, which can be as large, and isn't given as a value. It has hardly been tested at this nucleus, and may be several times off.", "The isomer shift is against a source of ¹⁸⁹Ir, from the density at the nucleus by a straight line that is fitted to the measured shifts of 5 sites. So few sites, none of them in an alloy, make the known error itself unsure, and three of them are complex ions, which we calculated in salts of our own choice. We haven't compared this nucleus's calculated couplings with measured ones.", "Spin–orbit coupling is left out, which can move the gradients at and beside Os. In our tests it moved some heavy elements' by next to nothing, and Bi's in Bi₂Se₃ by over half.", "The gradients are those of the magnetic state, whose order, uneven filling of the orbitals or slight distortion can give a site a gradient or an asymmetry that the structure's symmetry forbids.", "The gradient at Os depends on how its open d shell is filled, which spin–orbit coupling, left out here, can change. In our tests on four salts of Fe with nearly degenerate d orbitals, the splittings were mostly 1.6 to 3 times too large.", "The remaining notes are on the crystal's structure and ground state.", "The magnetic orders were compared without spin–orbit coupling, which is strong on Os, and can change which is lowest.", "r²SCAN can choose the wrong magnetic order, or give one to a crystal that really has none."], "caution": "The crystal's structure or ground state is in some doubt; see the notes after the results.", "structure": {"cell": {"a": 8.517, "c": 6.265}, "sites": [["Cs", "2a", 0, 0, 0], ["Cs", "4h", 0.189, 0.689, 0.5], ["Os", "2d", 0, 0.5, 0], ["F", "2b", 0, 0, 0.5], ["F", "4g", 0.1636, 0.6636, 0], ["F", "8k", 0.3856, 0.8856, 0.218]], "relaxed_in": "r²SCAN", "starting_structure": "a calculated one from the Alexandria database"}, "values": {"sites": {"Os": {"isomer_shift_mm_per_s": 1.48, "quadrupole_coupling_mm_per_s": 33.34, "Vzz_1e21_V_per_m2": 46.8, "asymmetry": 0.11, "Vzz_axis": "at right angles to c", "contact_hyperfine_field_T": null}}}, "ground_state": {"method": "r²SCAN", "program": "dft", "energy_above_hull_meV_per_atom": 0, "magnetic_order": "ferromagnetic", "kind_of_order_is_decided_in_this_method": false}, "notes_on_the_results": {"notes": ["At Os the calculation gives a contact hyperfine field of −93.5 T, counted as positive along the crystal's net spin moment.", "By Löwdin's projections in the DFT code, Os's d orbitals hold 5.73 electrons, and dxy + dx²−y² − (dxz + dyz)/2 − dz² is +0.72, with z along the axis of Vzz. These counts move charge from anions to cations, so they compare only between sites with like neighbours, and to about 0.03 electron. A positive imbalance makes Vzz more positive, but uneven p orbitals, which aren't counted, often outweigh it.", "The remaining notes are on the crystal's structure and ground state.", "The magnetic order is undecided, since the lowest states are too close to rank with confidence.", "The gap depends on the order: in r²SCAN and on the same k-points, another state, with opposed spins and no net moment, has a gap that is 0.06 eV wider.", "Without a U, the gap in r²SCAN of a compound with moments on an open d shell can be several times too narrow.", "By the formula's charges, its Os has four 5d electrons, and in an octahedron spin–orbit coupling usually leaves such an ion with no moment (J = 0). So the real crystal may well have no moments on Os, and no order of them. In our tests K₂OsBr₆ and Ba₂YIrO₆ kept their moments even with the coupling, though both are really non-magnetic (Warzanowski et al., doi:10.1103/PhysRevB.108.125120, 2023; and Hammerath et al., arXiv:1707.06027, 2017)."]}, "run_times": {"this_property": ["r²SCAN single point with electric field gradients (22 atoms, 108 k-points, spin-polarised): 73 s on 4 vCPUs (Intel Xeon).", "r²SCAN single point (22 atoms, 108 k-points, spin-polarised): 28 s on 16 vCPUs (Intel Xeon).", "Together these used 12 vCPU-minutes."]}}